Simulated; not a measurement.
{"material": "amorphous SiO₂/largely crystalline HfO₂ with an oxide layer of 75% Mo and 25% Ta", "family": "dipole layers between amorphous silica and largely crystalline hafnia", "design": {"dopant": "Ta", "codopant": "Mo", "share": 75}, "added_cations_1e14_per_cm2": {"Mo": 5.44, "Ta": 1.81}, "method": "Learned potentials made this structure. NEP89 quenched the two films, and PET-MAD relaxed them, and then, with every mass set to 25 u, melted the middle of the stack at 5000 K, held it at 3200 K for 4.5 ps, cooled it to 1400 K in 9 ps and then to 100 K, and relaxed it. r²SCAN at 500 eV (PAW, Γ point, dipole correction) then relaxed it for up to 12 steps, towards 0.12 eV/Å. Atoms tagged 0 stayed where the potentials put them, and those tagged 2 moved as one body. The undoped stacks' and crystalline oxides' values were calculated beforehand in the DFT code, with the same PAW files. A threshold shift is the vacuum step of a blank, which is the same stack with a layer of HfO₂, less this stack's.", "check_against_measurements": "This method missed its check: for six elements, differences between mean shifts were 0.32 V off, where 0.25 was allowed and predicting no change gives 0.44. That supports a large change's direction, and not its size. The other quantities are unchecked. No measured shift was compared for Mo.", "limits": "There is no silicon channel, gate metal or fixed charge, and the layer was put at the interface by hand. The potentials have no explicit long-range electrostatics. PET-MAD's energies favour large dipoles more than r²SCAN's do, so it probably exaggerates differences between layers. The slab's free faces can set its gap. The melt's height is fixed by an assumed volume for each oxide, which the added thickness mostly repeats.", "note": "This is one small glass. Its step scatters from glass to glass by 0.6 to 1.2 V, depending on the layer, so only the mean of many is a prediction. A state's shares are as the DFT code divides it among the atoms, and another division would give other shares.", "zero_of_the_shifts": "The blank only adds HfO₂ to HfO₂, which should shift nothing, yet its vacuum step lies 0.26 ± 0.05 V from that of the stack with no layer, for an unknown cause. So the zero of these shifts is unsure by about that much, and those from the blank were mostly more negative than the measured ones.", "threshold_shift_of_all_cells_V": {"mean": -0.42, "standard_error": 0.08, "cells": 127, "mean_from_the_stack_with_no_layer": -0.156}, "r2SCAN": {"vacuum_step_hafnia_less_silica_eV": -1.88, "slab_gap_eV": 2.515, "highest_filled_state_shares": {"O": 0.95, "Si": 0.0, "Hf": 0.04, "Mo": 0.0, "Ta": 0.0}, "lowest_empty_state_shares": {"O": 0.36, "Si": 0.0, "Hf": 0.02, "Mo": 0.57, "Ta": 0.05}, "threshold_shift_V": 0.22, "largest_force_left_eV_per_angstrom": 0.098, "dopants": {"Mo": {"effective_coordination_number": 4.03, "oxygen_bond_angstrom": 1.798, "share_of_its_oxygens_on_Si": 0.08, "share_of_its_oxygens_on_Hf": 0.58}, "Ta": {"effective_coordination_number": 5.35, "oxygen_bond_angstrom": 1.967, "share_of_its_oxygens_on_Si": 0.0, "share_of_its_oxygens_on_Hf": 0.75}}, "Si_O_Si_bridges": 47, "oxygens_on_one_Si": 2, "O_O_bonds": 0}, "structure_from_the_learned_potentials": {"cell_angstrom": [10.5, 10.5, 31.0], "elements": "O O O O O O Si O O O O Si O Si O O O O O O Si Si O O O Si O O Si Si O O Si O O O Si Si O O O Si O Si O Si O O O O O Si Si Si O O Si Si O Si O Si O Si O O O Si O O O Si O Hf Hf O O Hf O Hf Hf O O Hf O O Hf O O O O O Hf Hf Hf O O O O O O Hf O Hf O O O Hf O Hf O Hf Hf Hf O O Hf O O O O O O Hf O O O O O O O O Hf O O O Hf Hf O O Hf Hf O O O O O O O O O O O O O O O Mo Mo Mo O O Ta O O Ta O Mo O O Mo O Mo O O", "tags": "0111001010010010101010111001010000101100101101000110011100100100110111011222112211222222211111112221222212221112211111212111122211211221212221111111111111111111111111111111111", "positions_angstrom": [[5.513, 0.102, 5.76], [9.725, 0.563, 10.015], [0.19, 6.44, 12.29], [6.433, 7.072, 10.364], [1.048, 9.253, 6.523], [4.401, 6.578, 8.648], [4.34, 3.538, 9.933], [0.268, 1.223, 5.718], [5.761, 0.91, 12.731], [9.171, 1.807, 7.705], [7.974, 6.078, 5.59], [4.341, 1.568, 12.366], [6.774, 4.021, 6.569], [9.333, 6.546, 8.332], [8.247, 0.429, 12.153], [2.059, 8.61, 8.837], [9.55, 8.755, 11.357], [5.366, 3.629, 8.65], [9.434, 6.563, 9.942], [2.837, 3.448, 9.21], [5.191, 7.649, 9.541], [8.251, 4.642, 6.369], [4.499, 4.727, 11.086], [8.1, 6.768, 12.273], [5.048, 4.689, 13.898], [6.03, 10.327, 8.774], [4.247, 4.987, 6.606], [6.414, 0.153, 10.287], [10.263, 1.562, 8.857], [2.516, 8.241, 10.309], [8.074, 7.434, 7.777], [4.642, 2.486, 6.351], [9.298, 1.867, 6.084], [9.106, 3.44, 5.647], [3.216, 0.403, 12.537], [2.879, 0.58, 6.258], [6.738, 10.469, 11.876], [1.596, 5.791, 11.801], [4.71, 0.629, 8.233], [7.489, 8.835, 5.663], [1.795, 9.346, 11.192], [4.408, 0.924, 6.643], [2.043, 6.725, 10.562], [1.794, 0.344, 11.783], [7.22, 0.104, 7.72], [4.409, 5.424, 12.584], [5.75, 8.758, 8.536], [9.016, 5.047, 7.758], [2.831, 7.26, 6.702], [1.827, 1.653, 10.835], [0.314, 0.352, 12.445], [1.318, 0.357, 6.639], [1.547, 7.996, 7.429], [1.578, 3.122, 10.207], [2.836, 5.798, 12.866], [1.408, 4.257, 11.336], [7.268, 7.373, 6.344], [4.265, 6.544, 7.026], [6.568, 8.935, 12.29], [5.257, 3.793, 7.038], [1.049, 0.831, 8.176], [6.632, 7.37, 11.955], [5.643, 7.14, 6.384], [7.098, 10.354, 6.108], [4.502, 2.214, 10.876], [4.113, 8.342, 10.538], [0.276, 7.023, 7.712], [9.595, 10.374, 11.484], [5.349, 6.725, 12.654], [0.191, 3.02, 9.404], [8.124, 0.929, 5.446], [9.462, 7.137, 11.465], [2.169, 1.92, 21.521], [0.418, 1.852, 25.123], [0.419, 7.107, 25.121], [5.671, 3.005, 25.545], [7.749, 4.812, 19.983], [2.064, 3.41, 20.118], [9.172, 8.256, 25.546], [9.169, 9.692, 24.017], [9.161, 8.654, 20.107], [9.154, 9.966, 21.84], [2.163, 8.254, 25.547], [7.418, 7.108, 25.126], [7.418, 0.603, 23.537], [3.918, 0.602, 23.534], [2.168, 4.441, 24.024], [5.669, 8.256, 25.554], [9.169, 5.814, 25.495], [5.662, 4.79, 21.881], [5.582, 1.878, 21.2], [3.795, 2.074, 19.564], [5.716, 8.646, 20.083], [2.109, 8.7, 20.05], [7.423, 0.836, 21.458], [9.241, 4.666, 21.938], [7.422, 3.329, 23.73], [3.918, 5.854, 23.539], [0.422, 5.845, 23.542], [2.247, 7.208, 21.406], [0.42, 3.32, 23.732], [3.918, 7.105, 25.126], [5.666, 0.565, 25.491], [2.167, 9.69, 24.016], [9.22, 7.238, 21.633], [0.418, 8.569, 23.723], [2.171, 5.812, 25.496], [5.67, 4.445, 24.02], [0.326, 7.303, 19.592], [3.852, 0.705, 21.402], [5.641, 7.298, 21.635], [5.668, 9.693, 24.022], [9.172, 4.443, 24.023], [7.356, 6.096, 21.441], [10.15, 2.866, 15.901], [5.595, 3.895, 18.472], [0.333, 5.631, 18.119], [3.802, 7.022, 16.258], [2.166, 3.002, 25.552], [6.269, 8.853, 17.943], [3.919, 3.328, 23.735], [1.368, 1.088, 17.253], [9.118, 2.031, 21.694], [4.039, 5.959, 21.368], [1.465, 1.426, 14.548], [9.167, 0.562, 25.49], [3.919, 8.576, 23.737], [0.418, 0.596, 23.538], [3.576, 4.738, 19.752], [7.456, 10.052, 19.927], [7.417, 5.855, 23.542], [2.153, 4.653, 21.86], [4.229, 5.665, 18.016], [9.169, 3.004, 25.549], [5.667, 5.814, 25.494], [2.282, 9.329, 15.417], [7.419, 1.859, 25.119], [0.455, 6.171, 21.49], [7.418, 8.576, 23.735], [2.167, 0.56, 25.488], [3.917, 1.855, 25.12], [0.37, 0.811, 21.409], [0.42, 9.867, 19.968], [4.319, 7.161, 19.521], [7.471, 10.407, 15.842], [3.874, 1.506, 15.852], [5.686, 9.965, 21.861], [7.594, 7.521, 15.686], [5.982, 1.153, 18.06], [7.505, 2.297, 19.855], [0.255, 2.232, 19.867], [3.876, 2.614, 13.493], [6.236, 2.849, 15.528], [9.371, 3.802, 18.291], [6.128, 6.216, 17.579], [3.899, 9.774, 19.969], [8.978, 6.273, 17.682], [4.693, 3.306, 15.093], [10.371, 2.434, 17.501], [2.241, 7.767, 16.548], [0.764, 6.857, 16.208], [2.205, 8.828, 17.981], [7.56, 10.366, 17.563], [2.137, 9.917, 21.847], [0.335, 4.773, 20.039], [9.056, 3.522, 20.322], [9.124, 1.138, 17.834], [2.303, 0.674, 15.771], [2.258, 6.26, 18.018], [7.44, 7.47, 19.858], [5.621, 2.384, 19.266], [3.948, 4.248, 16.408], [7.531, 7.314, 17.342], [8.796, 8.869, 17.983], [1.369, 3.692, 18.014]]}, "structure_after_r2SCAN": {"cell_angstrom": [10.5, 10.5, 31.0], "elements": "O O O O O O Si O O O O Si O Si O O O O O O Si Si O O O Si O O Si Si O O Si O O O Si Si O O O Si O Si O Si O O O O O Si Si Si O O Si Si O Si O Si O Si O O O Si O O O Si O Hf Hf O O Hf O Hf Hf O O Hf O O Hf O O O O O Hf Hf Hf O O O O O O Hf O Hf O O O Hf O Hf O Hf Hf Hf O O Hf O O O O O O Hf O O O O O O O O Hf O O O Hf Hf O O Hf Hf O O O O O O O O O O O O O O O Mo Mo Mo O O Ta O O Ta O Mo O O Mo O Mo O O", "tags": "0111001010010010101010111001010000101100101101000110011100100100110111011222112211222222211111112221222212221112211111212111122211211221212221111111111111111111111111111111111", "positions_angstrom": [[5.513, 0.102, 5.76], [9.731, 0.568, 10.02], [0.194, 6.448, 12.289], [6.433, 7.07, 10.36], [1.048, 9.253, 6.523], [4.401, 6.578, 8.648], [4.339, 3.541, 9.928], [0.268, 1.223, 5.718], [5.774, 0.913, 12.727], [9.171, 1.807, 7.705], [7.974, 6.078, 5.59], [4.354, 1.573, 12.368], [6.774, 4.021, 6.569], [9.333, 6.546, 8.332], [8.258, 0.43, 12.158], [2.059, 8.61, 8.837], [9.56, 8.76, 11.356], [5.366, 3.629, 8.65], [9.435, 6.566, 9.943], [2.837, 3.448, 9.21], [5.191, 7.651, 9.537], [8.251, 4.642, 6.369], [4.497, 4.736, 11.079], [8.104, 6.774, 12.27], [5.041, 4.708, 13.882], [6.03, 10.327, 8.774], [4.247, 4.987, 6.606], [6.423, 0.157, 10.284], [10.263, 1.562, 8.857], [2.521, 8.247, 10.307], [8.074, 7.434, 7.777], [4.642, 2.486, 6.351], [9.298, 1.867, 6.084], [9.106, 3.44, 5.647], [3.225, 0.413, 12.538], [2.879, 0.58, 6.258], [6.751, 10.474, 11.868], [1.597, 5.798, 11.793], [4.71, 0.629, 8.233], [7.489, 8.835, 5.663], [1.808, 9.353, 11.195], [4.408, 0.924, 6.643], [2.05, 6.73, 10.558], [1.804, 0.35, 11.781], [7.22, 0.104, 7.72], [4.406, 5.445, 12.565], [5.75, 8.758, 8.536], [9.016, 5.047, 7.758], [2.831, 7.26, 6.702], [1.833, 1.662, 10.84], [0.329, 0.353, 12.453], [1.318, 0.357, 6.639], [1.547, 7.996, 7.429], [1.578, 3.126, 10.206], [2.836, 5.806, 12.86], [1.412, 4.265, 11.333], [7.268, 7.373, 6.344], [4.265, 6.544, 7.026], [6.574, 8.94, 12.281], [5.257, 3.793, 7.038], [1.049, 0.831, 8.176], [6.639, 7.376, 11.945], [5.643, 7.14, 6.384], [7.098, 10.354, 6.108], [4.511, 2.228, 10.885], [4.117, 8.344, 10.537], [0.276, 7.023, 7.712], [9.608, 10.378, 11.489], [5.349, 6.741, 12.644], [0.192, 3.018, 9.405], [8.124, 0.929, 5.446], [9.466, 7.146, 11.462], [2.145, 1.969, 21.516], [0.396, 1.895, 25.124], [0.397, 7.15, 25.123], [5.649, 3.048, 25.546], [7.73, 4.878, 20.0], [2.033, 3.469, 20.114], [9.15, 8.3, 25.547], [9.148, 9.735, 24.019], [9.135, 8.709, 20.113], [9.128, 10.018, 21.844], [2.142, 8.298, 25.549], [7.396, 7.152, 25.128], [7.396, 0.646, 23.538], [3.896, 0.646, 23.536], [2.147, 4.484, 24.026], [5.647, 8.299, 25.555], [9.147, 5.858, 25.496], [5.632, 4.839, 21.874], [5.556, 1.924, 21.207], [3.779, 2.138, 19.572], [5.689, 8.704, 20.076], [2.082, 8.748, 20.051], [7.399, 0.889, 21.462], [9.246, 4.705, 21.943], [7.4, 3.372, 23.731], [3.897, 5.897, 23.541], [0.4, 5.889, 23.543], [2.224, 7.252, 21.398], [0.398, 3.363, 23.734], [3.896, 7.148, 25.127], [5.644, 0.608, 25.493], [2.146, 9.733, 24.018], [9.194, 7.29, 21.641], [0.397, 8.613, 23.724], [2.15, 5.856, 25.497], [5.648, 4.488, 24.022], [0.286, 7.36, 19.6], [3.828, 0.758, 21.402], [5.612, 7.354, 21.634], [5.646, 9.736, 24.024], [9.15, 4.486, 24.025], [7.325, 6.158, 21.445], [10.134, 2.948, 15.908], [5.56, 3.967, 18.505], [0.32, 5.717, 18.116], [3.778, 7.099, 16.287], [2.145, 3.045, 25.554], [6.243, 8.912, 17.948], [3.897, 3.371, 23.737], [1.335, 1.153, 17.24], [9.098, 2.086, 21.697], [4.013, 6.007, 21.359], [1.488, 1.524, 14.535], [9.146, 0.605, 25.491], [3.898, 8.62, 23.738], [0.396, 0.639, 23.54], [3.528, 4.8, 19.738], [7.437, 10.116, 19.928], [7.396, 5.898, 23.543], [2.121, 4.698, 21.86], [4.2, 5.728, 18.001], [9.147, 3.047, 25.551], [5.645, 5.857, 25.496], [2.288, 9.4, 15.416], [7.397, 1.902, 25.12], [0.427, 6.217, 21.496], [7.396, 8.62, 23.737], [2.145, 0.603, 25.49], [3.896, 1.898, 25.122], [0.351, 0.865, 21.411], [0.4, 9.92, 19.98], [4.311, 7.21, 19.517], [7.449, 10.469, 15.848], [3.854, 1.581, 15.893], [5.667, 10.015, 21.86], [7.563, 7.605, 15.694], [5.962, 1.207, 18.06], [7.474, 2.362, 19.874], [0.233, 2.286, 19.872], [3.9, 2.607, 13.512], [6.228, 2.912, 15.545], [9.328, 3.852, 18.302], [6.109, 6.271, 17.57], [3.868, 9.827, 19.972], [8.954, 6.33, 17.673], [4.684, 3.355, 15.099], [10.34, 2.503, 17.505], [2.219, 7.857, 16.559], [0.745, 6.94, 16.23], [2.173, 8.921, 17.987], [7.536, 10.442, 17.561], [2.115, 9.964, 21.849], [0.311, 4.833, 20.032], [9.036, 3.578, 20.324], [9.104, 1.192, 17.844], [2.288, 0.748, 15.771], [2.231, 6.355, 18.054], [7.418, 7.528, 19.862], [5.598, 2.441, 19.271], [3.916, 4.316, 16.399], [7.506, 7.382, 17.345], [8.77, 8.93, 17.988], [1.338, 3.761, 18.014]]}, "run_times": ["melt and quench of 2 cells with the learned potential PET-MAD, 64 runs (175 atoms): 2,414 to 6,155 s each on 4 vCPUs (AMD EPYC, Intel Xeon).", "r²SCAN relaxation, 128 runs (175 atoms): 132 to 1,248 s each on 16 vCPUs (AMD EPYC, Intel Xeon).", "HSE06 single point, 4 runs (175 atoms): 655 to 1,782 s each on 16 vCPUs (AMD EPYC, Intel Xeon)."]}